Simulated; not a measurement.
{"formula": "InGa2N3", "space_group": "Cmc2_1", "property": "point defect", "of": {"defect": "O on N's site", "site": ["N", "4a", 0, 0.1926, 0.5935]}, "method": {"name": "r²SCAN supercell at one k-point, searched from several starting structures in PBEsol, relaxed in VASP, given its energies by single points in our DFT code, corrected for its size, and set against HSE06's band edges", "program": "VASP 6.6.1 for the supercells' structures, with our DFT code for their energies, our DFT code for the band edges and the permittivity, and pydefect 0.10.1 for the correction", "known_error": "Twenty donors' levels were 0.15 eV from measured ones on average, but the seven deeper than 0.1 eV were 0.4 off and the worst 1.4; formation energies were 0.5 eV off for Schottky and Frenkel pairs, nearly all in halides, and a like calculation of neutral oxygen vacancies was 0.8 eV off. All those tests but the oxygen vacancies' had VASP's energies for the supercells, and not our DFT code's. The cells weren't relaxed again in our DFT code, which would usually change the energies only slightly."}, "notes": ["Charges from +1 to −1 were calculated, in a supercell of 72 atoms whose images lie 9.9 Å apart. There, at one mean-value k-point, away from Γ, VASP relaxed twelve defect structures with PBEsol, and then, with r²SCAN, the best at each charge that the defect held. A relaxation stops, often at its first step in the second functional, once it is predicted to gain under 4 meV more in the first or 8 meV in the second, and that gain is counted. One that runs out of steps may have up to 50 meV left. The size correction (after Kumagai and Oba) uses a static permittivity of 10.6 to 12.0 by axis. Of two sites it is on the one that is lowest at a charge of +1, by 0.07 eV in PBEsol. Its other charges were started only there, and on another site its levels may differ.", "Only the nearest neighbours are listed, so longer bonds may be left out.", "The remaining notes are on the crystal's structure and ground state.", "The gap in r²SCAN is typically 20 to 30% too narrow, by our tests."], "caution": "Some of these results are doubtful; see the notes after them.", "values": {"host_band_gap_eV": 2.16, "stable_charges": [1, 0], "transition_levels": [{"charges": "+1/0", "above_valence_band_eV": 2.15, "below_conduction_band_eV": 0.02, "kind": "shallow donor"}], "formation_energy_with_fermi_level_at_valence_band_top_eV": {"+1": -1.34, "0": 0.81}, "formation_energy_with_fermi_level_in_mid_gap_eV": -0.26, "growth_for_these_energies": {"chemical_potentials_from_elements_at_0_K_eV": {"O": -3.09, "N": -0.2}, "in_equilibrium_with": ["the phases into which the crystal would decompose, in its place", "elemental In", "solid InN from the Materials Project", "solid InO from Alexandria"]}}, "structure": {"cell": {"a": 9.919, "b": 5.72, "c": 5.335}, "sites": [["In", "4a", 0, 0.1751, 0], ["Ga", "8b", 0.1705, 0.3366, 0.4968], ["N", "4a", 0, 0.1926, 0.5935], ["N", "8b", 0.1804, 0.3467, 0.1304]], "relaxed_in": "r²SCAN", "starting_structure": "a calculated one from the Materials Project"}, "ground_state": {"method": "r²SCAN", "program": "our DFT code", "energy_above_hull_meV_per_atom": 12, "magnetic_order": "none"}, "notes_on_the_results": {"notes": ["Aligned by the mean electrostatic potential, HSE06's valence-band top lies 0.53 eV below r²SCAN's, and its conduction-band bottom 0.23 eV above r²SCAN's, whose gap is 1.40 eV with the supercell's settings. Unless it is said below, a deep level stays put while those edges move, so its depth changes by that edge's shift.", "The formation energies and levels are from single points in our DFT code with r²SCAN, at the same k-point, on the structures that VASP relaxed: the perfect cell's and the defect's at charges of +1 and −1. The elements' energies are our DFT code's too, as the chemical potentials are. The structures, the spins, the orbitals that decide which states count and the band masses are VASP's. So are r²SCAN's own gap and band edges above.", "The level (+1/0) is shallow: no deeper state of its electron was found by a search that began in PBEsol, and a hydrogen-like model with a calculated band mass of 0.15 free-electron masses binds it by roughly 0.016 eV.", "At a charge of +1, it has 2 Ga at 2.02 Å and 2 In at 2.25 Å, where N had 2 Ga at 1.95 Å and 2 In at 2.17 Å.", "By these energies the crystal can't form from N₂ at 1000 K and 1 bar (−1.03 eV for N), so, of the growths that its competing phases allow, the one that needs the least of that gas is taken, whether or not it is the best. These energies put the crystal 12 meV per atom above its competing phases of other formulas, which is within the functional's error, so it is taken as level with them, which narrows the chemical potentials' range or fixes them.", "At a charge of −1 the extra electrons spread widely from each of the search's usual starting structures that settled in PBEsol, whose conduction band lies too low. So four distorted starting structures were relaxed again at a k-point where that band lies 0.89 eV higher. The lowest structure that kept those electrons localised was relaxed in r²SCAN at the usual k-point, and kept them there too.", "With the Fermi level at the valence-band top, the formation energy is 4.64 eV at a charge of −1. By these runs that charge is never stable, and in a larger cell the defect may not keep it.", "With the Fermi level less than 1.34 eV above the valence-band top its energy is below zero, so it would form until it had pushed the Fermi level back."]}, "run_times": {"this_property": ["Our DFT code, r²SCAN single point, 4 runs: from 5 s (12 atoms, 72 k-points) to 22 s (72 atoms, 1 k-point, charged cell) on 4 vCPUs (Intel Xeon), summing to 65 s.", "Our DFT code, HSE06 single point (12 atoms, 90 k-points): 46 s on 16 vCPUs (AMD EPYC).", "Our DFT code, r²SCAN single point with band energies (12 atoms, 150 k-points, bands at 4 k-points): 10 s on 4 vCPUs (AMD EPYC 9R45).", "Our DFT code, r²SCAN DFPT Γ-point phonons, permittivity and Born charges with their ground state (12 atoms, 144 k-points, 576-point k-mesh for the density and further k-points of its own for the field's response): 6.2 min on 4 vCPUs (AMD EPYC).", "pydefect, finite-size charge corrections, 12 runs: 2 to 4 s each on 4 vCPUs (AMD EPYC), summing to 35 s.", "Its runs, timed or not, include those on the perfect crystal, and any on an element, but not those behind its hull of competing phases."]}}